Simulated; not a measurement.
{"formula": "C8H24FeN2Se10Sn4", "space_group": "I-4", "property": "Bader charges", "method": {"name": "r²SCAN+rVV10, with Bader's analysis of the density", "program": "our DFT code", "known_error": "In our tests on over 100 crystals, our DFT code's and VASP's mean charges of an element differed by 0.01 e in the median, and by about 0.3 e at most, in perchlorates, where our DFT code's match a calculation with all the electrons."}, "notes": ["Sites are numbered by element in the order of the structure's list, and are given only where an element's atoms differ by 0.05 e or more.", "A Bader charge is not an oxidation state: in a salt it's usually smaller, and in an alloy it also counts how the atoms share the space.", "Our own script averages the atoms' charges, and gives any maximum of the density on a bond between two like atoms of a non-metal or metalloid to those atoms.", "The values leave out spin–orbit coupling.", "The remaining notes are on the crystal's structure and ground state.", "Without a U, the gap in r²SCAN+rVV10 of a compound with moments on an open d shell can be several times too narrow.", "r²SCAN+rVV10 can choose the wrong magnetic order, or give one to a crystal that really has none."], "caution": "The crystal's structure or ground state is in some doubt; see the notes after the results.", "structure": {"cell": {"a": 9.816, "c": 15.344}, "sites": [["N", "2a", 0, 0, 0], ["N", "2c", 0, 0.5, 0.25], ["H", "8g", 0.0226, 0.15, 0.0963], ["H", "8g", 0.0556, 0.3624, 0.1519], ["H", "8g", 0.0528, 0.7066, 0.2354], ["H", "8g", 0.0649, 0.1384, 0.9029], ["H", "8g", 0.0943, 0.378, 0.3454], ["H", "8g", 0.1021, 0.8118, 0.0143], ["Fe", "2b", 0, 0, 0.5], ["Sn", "8g", 0.0793, 0.3097, 0.6563], ["C", "8g", 0.0325, 0.6194, 0.1934], ["C", "8g", 0.0593, 0.8906, 0.0562], ["Se", "4f", 0, 0.5, 0.5539], ["Se", "8g", 0.1153, 0.7811, 0.7489], ["Se", "8g", 0.118, 0.8165, 0.4266]], "relaxed_in": "r²SCAN+rVV10", "starting_structure": "a calculated one from the Materials Project"}, "values": {"mean_charges_e": {"N": -1.06, "H": 0.08, "Fe": 0.97, "Sn": 1.25, "C": 0.23, "Se": -0.75}, "charges_of_unlike_sites_e": {"Se1": -0.71, "Se2": -0.74, "Se3": -0.8}, "mean_basin_volumes_Å3": {"N": 7.3, "H": 6.3, "Fe": 14.5, "Sn": 21.2, "C": 9.3, "Se": 39.6}}, "ground_state": {"method": "r²SCAN+rVV10", "program": "our DFT code", "energy_above_hull_meV_per_atom": 79, "magnetic_order": "ferromagnetic", "kind_of_order_is_decided_in_this_method": false}, "notes_on_the_results": {"notes": ["The remaining notes are on the crystal's structure and ground state.", "The magnetic order is undecided, since the lowest states are too close to rank with confidence. The spins lie 9.8 Å or more apart and hardly couple, so they would be paramagnetic at all but the lowest temperatures."]}, "run_times": {"this_property": ["Our DFT code, r²SCAN+rVV10 single point with Bader charges (49 atoms, 4×4×4 k-mesh, spin-polarised): 1.9 min on 16 vCPUs (AMD EPYC)."]}}